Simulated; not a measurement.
{"material": "amorphous Ge₅₀Pb₅₀ oxide", "nominal_atomic_percent": {"Ge": 20.0, "O": 60.0, "Pb": 20.0}, "how_its_cells_were_made": "The learned potential PET-MAD-S 1.6 cooled 6 melts of about 100 atoms (starting temperature 3500 to 3800 K) at 77 to 84 K/ps, with its pressure corrected to DFT's, to 45% of their starting temperature, and then to 300 K in a few ps. VASP, in r²SCAN+rVV10 without spin, then relaxed each glass's atoms and volume at 0 K. Springs kept the hot anions from pairing. So fast a quench leaves more disorder than a real glass has, and the composition may really crystallise or unmix.", "cell": "Number 5 of 6. One cell's values scatter about the glass's.", "atoms_in_the_cell": {"Ge": 20, "O": 60, "Pb": 20}, "structure": {"method": "A learned potential's quench, last relaxed in r²SCAN+rVV10 by our DFT code.", "cubic_cell_side_angstrom": 11.679, "positions_angstrom": {"Ge": [[4.4, 4.87, 10.43], [0.21, 6.98, 7.94], [6.51, 2.35, 1.1], [5.18, 8.77, 10.07], [6.66, 9.33, 1.12], [3.51, 11.14, 9.17], [11.2, 0.8, 1.99], [2.36, 7.04, 9.73], [1.76, 4.2, 0.61], [8.69, 7.06, 2.25], [10.42, 10.03, 5.22], [8.92, 4.13, 9.37], [5.4, 1.83, 10.0], [4.11, 5.98, 5.12], [9.31, 8.68, 7.82], [7.54, 2.59, 6.87], [6.9, 5.4, 11.51], [11.32, 2.97, 4.39], [10.37, 1.14, 6.74], [3.99, 9.99, 3.14]], "O": [[3.82, 0.04, 2.78], [5.99, 5.95, 10.08], [10.78, 0.11, 5.36], [4.36, 7.26, 6.3], [10.44, 7.65, 8.76], [1.99, 11.09, 9.97], [5.94, 1.9, 6.9], [8.41, 6.68, 3.95], [3.63, 5.9, 9.16], [1.61, 6.96, 11.32], [2.82, 4.08, 10.89], [0.95, 5.79, 9.01], [10.5, 2.01, 3.14], [5.03, 5.12, 0.44], [8.29, 7.66, 6.85], [5.2, 1.68, 0.09], [1.08, 0.07, 2.36], [8.51, 5.41, 10.53], [10.29, 4.63, 8.42], [7.5, 6.12, 1.33], [7.16, 3.65, 0.12], [7.95, 3.34, 5.37], [2.61, 8.98, 2.83], [9.53, 2.77, 10.29], [10.64, 9.5, 6.9], [5.12, 4.59, 5.63], [4.97, 10.55, 10.07], [1.95, 2.66, 1.45], [1.31, 2.5, 4.35], [10.76, 2.72, 6.06], [8.63, 9.95, 8.78], [4.76, 6.31, 3.53], [8.01, 8.7, 2.09], [6.19, 8.33, 11.46], [11.65, 9.3, 4.26], [3.54, 8.31, 10.3], [5.15, 3.51, 9.53], [6.0, 8.52, 8.57], [5.93, 2.49, 2.72], [5.35, 9.23, 2.3], [7.67, 3.81, 8.16], [3.97, 1.19, 9.2], [8.65, 1.19, 7.16], [3.66, 10.59, 7.54], [11.59, 6.58, 6.3], [10.97, 4.65, 4.16], [4.42, 10.11, 4.84], [11.39, 0.79, 8.09], [8.12, 1.58, 1.12], [2.49, 5.32, 5.0], [10.98, 1.51, 0.44], [8.75, 9.92, 4.81], [1.55, 8.11, 8.43], [7.18, 10.92, 0.79], [10.18, 11.05, 2.11], [3.69, 1.72, 5.2], [0.16, 4.37, 11.52], [10.36, 6.99, 1.81], [2.07, 5.29, 1.95], [6.89, 1.05, 9.57]], "Pb": [[9.55, 5.31, 6.06], [9.78, 3.44, 0.85], [8.17, 11.56, 2.8], [6.69, 4.53, 3.78], [3.17, 3.51, 3.38], [2.79, 0.69, 0.75], [11.04, 6.61, 11.25], [11.66, 10.57, 9.23], [6.17, 6.42, 7.81], [7.15, 8.36, 4.87], [0.72, 6.43, 4.04], [0.37, 9.39, 2.1], [0.43, 3.52, 9.28], [6.7, 10.92, 8.0], [3.72, 6.97, 1.51], [3.96, 3.07, 7.01], [5.49, 0.69, 4.69], [8.82, 0.51, 10.84], [1.94, 0.35, 4.69], [2.87, 8.99, 6.22]]}}, "density": {"method": "The volume that VASP's r²SCAN+rVV10 gave after the learned potential's quench.", "known_error": "It was 4% from the measured density (root mean square) in 45 oxide glasses and dense films.", "g_per_cm3": 6.83}, "thermal_conductivity": {"method": "Calculated by the harmonic theory of Allen and Feldman, in r²SCAN+rVV10 without spin, by our plane-wave PAW DFT code. That relaxed the cell's atoms again at its volume, to 0.003 eV/Å, and found its force constants by perturbation theory, at 500 eV and Γ. They were interpolated to 4×4×4 wavevectors, with the long-ranged forces of the Born charges. A mode's diffusivity sums its couplings to the others by the heat flux, and we gave that sum's delta function a Gaussian's standard deviation of 0.87 meV, which is four spacings of the lower half of the modes. The modes have Bose–Einstein statistics, and the structure is frozen at every temperature. Anharmonicity, the long free paths of sound waves, any electrons' heat and a film's interfaces are left out.", "known_error": "It usually reads low, and it failed its check on films. For about 55 bulk oxide glasses at room temperature, it gave a median 0.8 of the measured value, and 0.65 to 1.1 for eight in ten. About a quarter of those were measured as diffusivities, which we multiplied by our own heat capacities. For 19 oxide and nitride films the median was 0.8 too, but that range was 0.5 to 1.6, and it predicted the changes between one laboratory's films no better than assuming none. In–Zn and In–Ga–Zn oxides read 0.45 to 0.75, and no oxide of Hf or Zr could be checked. Other temperatures are nearly unchecked, and the cold values can be much lower still, as Si₃N₄'s was at 100 K.", "at_300_k_w_per_m_k": 0.425, "along_x_y_and_z_at_300_k_w_per_m_k": [0.449, 0.439, 0.387], "by_temperature_w_per_m_k": {"100 K": 0.264, "150 K": 0.33, "200 K": 0.374, "250 K": 0.404, "300 K": 0.425, "400 K": 0.451, "500 K": 0.465, "600 K": 0.474}}, "dielectric_response": {"method": "Perturbation theory in r²SCAN+rVV10 by our DFT code, on a shifted 2×2×2 mesh, with the ions' part from the harmonic modes at Γ. One soft mode can dominate that part in a cell.", "known_error": "These weren't themselves checked against measurements. In 356 oxide cells both constants were a median 2% above those of a method in VASP, whose static constant erred by about 25% against measured oxides. That one was 1.6 to 1.8 times too high for five of nine films with much La or Zr, and only 0.4 to 0.6 of the four highest measured constants, those of Nb₂O₅, SrTa₂O₆, LaLuO₃ and a bismuth borate.", "electronic_dielectric_constant": 4.15, "static_dielectric_constant": 17.1, "mean_born_charges_e": {"Ge": 3.48, "O": -2.16, "Pb": 3.01}}, "run_times": ["r²SCAN+rVV10 relaxation, perturbation theory with a field and Allen–Feldman sums in our DFT code (100 atoms): 760 s on 16 vCPUs (AMD EPYC)."]}